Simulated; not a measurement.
{"formula": "BaSrHfZrO6", "space_group": "F-43m", "property": "orbital make-up of the electronic states", "method": {"name": "r²SCAN, with Löwdin's projections of the states", "program": "our DFT code", "known_error": "In our tests on 61 crystals, our DFT code and VASP agreed within 0.05 eV on a centre and 1 point on a share nine times in ten, but another choice of orbitals often changes a share by 10 to 60% of itself, and typically moves a centre by 0.1 eV, or by 0.3 for an early metal's d and 0.7 for a metal's p."}, "notes": ["Our DFT code projects the states on free atoms' orbitals, made orthogonal by Löwdin's method, and our own script averages over energy, so counts and shares are approximate.", "A shell's centre is the mean energy of the middle 80% of its filled states, over all its element's atoms, and its marks are the means around their 10% and 90% points. Its count includes its share of the bonds, so a formally empty shell has one too.", "What a shell has below the lowest energy that is counted, as in the 2s bands of N, O and F, is left out, so its count can be short.", "Energies are from the valence-band top, and states are counted down to −12 eV, or −17 for Ba 5p. A shell may have gaps between its marks, so its centre is a mean and needn't be a level. Weight in a distant band can pull a mark far out, and the centre too.", "The shares of the highest filled and the lowest empty state are means over any states that are degenerate with them. Those within 0.3 eV can differ, since a flatter band nearby can outweigh that state.", "The rest of the states lies in shells that aren't named, such as most elements' outer s, or in no orbital, as between the atoms. Most metals' empty p shells aren't projected on, so their neighbours' counts and shares take in part of that weight.", "The empty d shells of Ba and Sr are projected on for the shares, and not for the counts.", "The d shells of Ba and Sr are wide enough to take in part of the neighbours' states, so their weight in the filled states can be too high.", "These states are calculated without spin–orbit coupling, which would split Ba 5p and Hf 5d.", "The remaining notes are on the crystal's structure and ground state.", "The gap in r²SCAN is typically 20 to 30% too narrow, by our tests."], "caution": "The crystal's structure or ground state is in some doubt; see the notes after the results.", "structure": {"cell": {"a": 8.326}, "sites": [["Ba", "4a", 0, 0, 0], ["Sr", "4b", 0.5, 0.5, 0.5], ["Hf", "4c", 0.25, 0.25, 0.25], ["Zr", "4d", 0.75, 0.75, 0.75], ["O", "24g", 0.0009, 0.25, 0.25]], "relaxed_in": "r²SCAN", "starting_structure": "a calculated one from the Materials Project"}, "values": {"filled_shells": {"Ba 5p": {"electrons_per_atom": 5.9, "centre_eV": -10.54, "lower_mark_eV": -10.7, "upper_mark_eV": -9.4}, "Hf 5d": {"electrons_per_atom": 1.8, "centre_eV": -2.84, "lower_mark_eV": -3.8, "upper_mark_eV": -1.7}, "Zr 4d": {"electrons_per_atom": 1.8, "centre_eV": -2.86, "lower_mark_eV": -3.9, "upper_mark_eV": -1.6}, "O 2p": {"electrons_per_atom": 5.1, "centre_eV": -1.77, "lower_mark_eV": -3.5, "upper_mark_eV": -0.5}}, "shares_within_0.3_eV_of_the_valence_band_top_percent": {"O 2p": 97, "Sr 4d": 1, "Ba 5d": 1, "the rest": 1}, "shares_within_0.3_eV_of_the_conduction_band_bottom_percent": {"Zr 4d": 50, "Hf 5d": 35, "Ba 5d": 7, "Sr 4d": 6, "O 2p": 2, "the rest": 1}, "shares_of_the_highest_filled_state_percent": {"O 2p": 99, "the rest": 1}, "shares_of_the_lowest_empty_state_percent": {"Zr 4d": 49, "Hf 5d": 35, "Ba 5d": 8, "Sr 4d": 7}}, "ground_state": {"method": "r²SCAN", "program": "our DFT code", "energy_above_hull_meV_per_atom": 26, "magnetic_order": "none"}, "notes_on_the_results": {"notes": ["The highest energy at which Ba 5p holds most of the states is −10.26 eV, and the next band begins 0.65 eV above that.", "The remaining notes are on the crystal's structure and ground state.", "Another structure of this formula, one from the Materials Project in space group P2_1, lies 14 meV per atom below the crystal."]}, "run_times": {"this_property": ["Our DFT code, r²SCAN single point with density of states, 2 runs (10 atoms, 5×5×5 k-mesh, 12×12×12 k-mesh for the density of states): 11 to 14 s each on 16 vCPUs (AMD EPYC).", "Of these, the runs added for the analysis of the shells (methods run: r²SCAN) used 2.9 vCPU-minutes.", "Of these, the runs added for the analysis of the band edges (methods run: r²SCAN) used 3.7 vCPU-minutes.", "A calculation may also rest on runs that weren't added for it."]}}